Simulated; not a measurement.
{"formula": "Au5SnGe", "space_group": "P4/mmm", "property": "Bader charges", "method": {"name": "r²SCAN, with Bader's analysis of the density", "program": "our DFT code", "known_error": "In our tests on over 100 crystals, our DFT code's and VASP's mean charges of an element differed by 0.01 e in the median, and by about 0.3 e at most, in perchlorates, where our DFT code's match a calculation with all the electrons."}, "notes": ["Sites are numbered by element in the order of the structure's list, and are given only where an element's atoms differ by 0.05 e or more.", "A Bader charge is not an oxidation state: in a salt it's usually smaller, and in an alloy it also counts how the atoms share the space.", "Our own script averages the atoms' charges, and gives any maximum of the density on a bond between two like atoms of a non-metal or metalloid to those atoms.", "Electrons between the atoms, as in an electride, count as an atom's unless the density has a maximum there.", "The values leave out spin–orbit coupling."], "structure": {"cell": {"a": 4.427, "c": 6.88}, "sites": [["Au", "1a", 0, 0, 0], ["Au", "4i", 0, 0.5, 0.2855], ["Sn", "1c", 0.5, 0.5, 0], ["Ge", "1b", 0, 0, 0.5]], "relaxed_in": "r²SCAN", "starting_structure": "a calculated one from the Alexandria database"}, "values": {"mean_charges_e": {"Au": -0.27, "Sn": 0.8, "Ge": 0.57}, "charges_of_unlike_sites_e": {"Au1": -0.21, "Au2": -0.29}, "mean_basin_volumes_Å3": {"Au": 20.7, "Sn": 17.8, "Ge": 13.6}}, "ground_state": {"method": "r²SCAN", "program": "our DFT code", "energy_above_hull_meV_per_atom": 97, "magnetic_order": "none"}, "run_times": {"this_property": ["Our DFT code, r²SCAN single point with Bader charges (7 atoms, 640 k-points): 21 s on 4 vCPUs (AMD EPYC)."]}}